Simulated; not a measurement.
{"formula": "Na5MnO4", "space_group": "Pmn2_1", "property": "band gap and magnetic moments under pressure", "method": {"name": "r²SCAN+U (U = 1.7 eV on Mn), from cells of slightly less and more volume with the shape and atoms relaxed, at 0 K", "program": "dft", "known_error": "In our tests of r²SCAN on nine mostly stiff crystals without moments, the gap's dE/d ln V was on average 1.0 eV from the measured one and its dE/dP 7 meV per GPa, though a soft crystal's error per GPa can be many times that, and those tests say nothing of a magnet's slopes."}, "notes": ["The remaining notes are on the crystal's structure and ground state.", "In our tests on oxides, the gap in r²SCAN with a U missed measured ones by 0.5 eV on average, and was about as often too wide as too narrow.", "r²SCAN+U can choose the wrong magnetic order, or give one to a crystal that really has none."], "values": {"gap_slope_with_pressure_meV_per_GPa": 26.2, "gap_slope_with_log_volume_eV": -1.54, "least_direct_gap_slope_with_log_volume_eV": -1.08, "log_moment_slope_with_log_volume": 0.09, "hydrostatic_bulk_modulus_GPa": 58.9}, "structure": {"cell": {"a": 7.74, "b": 5.981, "c": 5.775}, "sites": [["Na", "2a", 0, 0.1779, 0], ["Na", "4b", 0.1781, 0.5715, 0.3024], ["Na", "4b", 0.1988, 0.1063, 0.4922], ["Mn", "2a", 0, 0.6728, 0.7441], ["O", "2a", 0, 0.3744, 0.6226], ["O", "2a", 0, 0.7865, 0.0504], ["O", "4b", 0.2253, 0.7567, 0.6446]], "relaxed_in": "r²SCAN+U (U = 1.7 eV on Mn)", "starting_structure": "a calculated one from the Materials Project"}, "ground_state": {"method": "r²SCAN+U", "program": "dft", "energy_above_hull_meV_per_atom": 21, "band_gap_eV": 1.88, "magnetic_order": "antiferromagnetic"}, "notes_on_the_results": {"notes": ["With 2% less and more volume (steps of 0.02 in ln V), and the shape and atoms relaxed, in the same magnetic order, the pressure changes by +1.23 and −1.13 GPa, which is a bulk modulus of 58.9 GPa. Each 1% of volume changes a by 0.31%, b by 0.26% and c by 0.43%.", "The r²SCAN+U gap changes by +32 meV when squeezed and by −30 meV when stretched, so dE/d ln V is −1.54 eV and dE/dP is 26.2 meV per GPa.", "The least direct gap changes by +22 meV when squeezed and by −21 meV when stretched, so its dE/d ln V is −1.08 eV and its dE/dP is 18.3 meV per GPa.", "The integral of the spin density's size, which is 0.43 μB per atom, changes by −0.19% when squeezed and by +0.19% when stretched, so d ln m/d ln V is 0.09."]}, "run_times": {"this_property": ["r²SCAN+U relaxation in a fixed cell, 6 runs (40 atoms, 80 k-points, spin-polarised): from 64 s (2 steps) to 3.2 min (5 steps) on 16 vCPUs (AMD EPYC), summing to 12 min.", "r²SCAN+U single point with band energies, 3 runs (40 atoms, 80 k-points, bands at 35 k-points, spin-polarised): 59 s to 1.8 min each on 16 vCPUs (AMD EPYC), summing to 4.1 min.", "Together these used 4.4 vCPU-hours."]}}